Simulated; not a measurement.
{"fragment": "CH3CH2CHC", "formula": "C4H6", "face": "Pt(111)", "about": "Part of a network of reactions for the thermal atomic layer deposition of Pt on itself. The slab was cut from the crystal at rev-vdW-DF2's lattice (a = 3.954 Å), and is 6.8 Å thick, with its lowest 50% of atoms held. In rev-vdW-DF2's tests of this slab with Cl, CO and an adatom, a finer k-mesh than the energies' moved an energy of adsorption by up to 0.02 eV (1.5%), a wider cell (where the site was the same) by 0.03 eV (1.7%), and more held layers by 0.04 eV (2.7%), where the percentages are of those energies' mean size.", "method": "Plane-wave PAW DFT. rev-vdW-DF2 made the structures and vibrations, from starts that learned potentials proposed, and r²SCAN+rVV10, optB88-vdW and RPBE are single points on those structures. optB88-vdW is close kin to rev-vdW-DF2, so their agreement shows little, and RPBE has no dispersion, so it binds large fragments too weakly. A star marks what is adsorbed. Each fragment is alone in its cell on a clean face, where a film that grows is crowded and rough. Energies are electronic, with no zero-point energy unless they say so. The slab is Pt76, with its lowest 38 atoms held, in a cell of 1.29 nm² by 25 Å, with a dipole correction. Its k-mesh is 2×2 shifted for structures and 3×3 shifted for energies, which are extrapolated from a Gaussian smearing of 0.2 eV. Each energy had a search for lower electronic states. rev-vdW-DF2's also tested for a magnet, and the other methods have spin only where it found one. Free molecules and solids were relaxed in rev-vdW-DF2 too, in cells and meshes of their own, and each method has one cutoff for them and the slab. Atoms count as bonded within 1.22 times the sum of their covalent radii plus 0.1 Å, and hollows of different stacking aren't told apart. Wavenumbers are with the slab held still, so by the reduced mass the stretch of a bond to one of its atoms is too low, by up to about half where that atom is much the lighter.", "search": "The learned potential PET-MAD relaxed 112 starts, which were made by docking it at random sites. It then tried 64 changes to the lowest. Another learned potential relaxed 144 more starts. DFT relaxed 3 of the proposed structures.", "known_errors": ["Against 9 binding energies of H, O and small molecules on Ru, Rh and Ir, derived from measurements, the mean absolute error was 0.33 eV (29% of the mean size) in rev-vdW-DF2, 0.49 (43%) in r²SCAN+rVV10, 0.33 (29%) in optB88-vdW and 0.29 (25%) in RPBE. In rev-vdW-DF2, all of them were too strong. RPBE's error is mostly that of NH₃ and two alkanes, which it binds too weakly or not at all. In rev-vdW-DF2, 7 differences between them of over 0.2 eV (0.61 on average) were 25% off, and 100% had the right sign. So rev-vdW-DF2 missed our pass mark (0.2 eV and 25%, with differences under 50% off and 85% right in sign). Trends between faces are barely tested. No measured case had a halogen, a precursor or a large ligand, or was on Mo or a compound.", "A random 75 early fragments were searched again, about three times as hard and from another seed. In rev-vdW-DF2 that found a state over 0.1 eV lower (3% of a mean formation energy) in 6 of them, by at most 0.8 eV. The larger ones among them had had about 50 to 65 starts on PET-MAD, where later ones have 112."], "formation_energy_eV": {"reaction": "4 CH4(g) → CH3CH2CHC* + 5 H2(g)", "rev-vdW-DF2": 2.48, "r²SCAN+rVV10": 2.59, "optB88-vdW": 2.53, "RPBE": 3.88, "range": "1.40 eV, 49% of their mean size (0.11 eV without RPBE)", "signs": "agree"}, "in_rev-vdW-DF2": {"bonded": "C to 3 Pt; C to 1 Pt", "bonds_to_the_slab_Å": {"C1–Pt(s)": [1.98, 1.98, 2.1], "C2–Pt(s)": [2.23]}, "own_bonds_Å": {"C1–C2": 1.41, "C2–C4": 1.5, "C4–C7": 1.53}, "bader_charge_e": -0.07, "bader_charges_e": {"C1": -0.24, "C2": -0.03, "C4": 0.06, "C7": 0.03}, "work_function_eV": {"clean": 5.95, "with_it": 5.34}, "d_band_centre_of_the_bonded_atoms_when_clean_eV": -2.18, "largest_move_of_a_slab_atom_Å": 0.23, "wavenumbers_cm-1": "68 81 129 214 232 271 393 431 483 627 752 850 876 1003 1041 1085 1200 1221 1278 1354 1368 1395 1433 1435 2887 2900 2922 2981 3001 3019", "poses_and_their_eV_above_it_on_the_structures_mesh": [["C to 3 Pt; C to 1 Pt", 0.0], ["C to 3 Pt; C to 1 Pt", 0.05], ["C to 3 Pt; C to 1 Pt", 0.13]], "structure_Å": "C1 0.00 0.00 1.17; C2 -0.57 0.80 2.18; H3 0.09 1.57 2.61; C4 -1.71 0.38 3.06; H5 -1.26 -0.11 3.95; H6 -2.31 -0.39 2.55; C7 -2.59 1.55 3.52; H8 -3.36 1.21 4.22; H9 -1.99 2.33 4.01; H10 -3.10 2.01 2.65; Pt(s) -0.67 -1.54 0.12; Pt(s) -1.08 1.47 0.11; Pt(s) 1.67 0.20 0.11"}, "run_times": ["a search for a fragment's poses with the learned potential PET-MAD (86 atoms): 606 s on 16 vCPUs (AMD EPYC).", "relaxations with a learned potential, and not DFT (86 atoms): 24 s on one shared H100.", "rev-vdW-DF2 relaxation of a slab, 4 runs (76 to 86 atoms): 85 to 1,175 s each on 16 vCPUs (AMD EPYC, Intel Xeon).", "rev-vdW-DF2 single point on a slab, with a search for lower electronic states, 3 runs (76 to 86 atoms): 26 to 482 s each on 16 vCPUs (AMD EPYC).", "r²SCAN+rVV10 single point on a slab, with a search for lower electronic states, 2 runs (76 to 86 atoms): 201 to 340 s each on 16 vCPUs (AMD EPYC).", "optB88-vdW single point on a slab, with a search for lower electronic states, 2 runs (76 to 86 atoms): 106 s each on 16 vCPUs (AMD EPYC).", "RPBE single point on a slab, with a search for lower electronic states, 2 runs (76 to 86 atoms): 88 to 237 s each on 16 vCPUs (Intel Xeon).", "rev-vdW-DF2 force constants of an adsorbate by finite differences in the DFT code, 2 runs (86 atoms): 755 to 1,322 s each on 16 vCPUs (AMD EPYC, Intel Xeon)."]}